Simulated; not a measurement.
{"formula": "Mg4ZrRh5", "space_group": "P4/mmm", "property": "plasma frequency and Fermi velocity", "method": {"name": "r²SCAN", "program": "The DFT code and BoltzTraP2 26.3.1", "known_error": "In our tests on 28 metals, its plasma frequencies missed the measured ones by 13% in the median and were mostly too high, most of all in the magnets Fe and FeSn, at 1.7 and 2.6 times the measured."}, "notes": ["BoltzTraP2 interpolated the bands from 330 irreducible k-points. The sums over the Fermi surface are at 300 K, without spin–orbit coupling. The plasma frequency is Drude's, unscreened. All electrons are taken to have one mean free path λ, which isn't calculated. Correlations that make electrons heavier are left out."], "structure": {"cell": {"a": 3.169, "c": 15.369}, "sites": [["Mg", "2g", 0, 0, 0.2091], ["Mg", "2g", 0, 0, 0.4021], ["Zr", "1a", 0, 0, 0], ["Rh", "1d", 0.5, 0.5, 0.5], ["Rh", "2h", 0.5, 0.5, 0.1022], ["Rh", "2h", 0.5, 0.5, 0.3025]], "relaxed_in": "r²SCAN", "starting_structure": "a calculated one from the Alexandria database"}, "values": {"plasma_frequency_eV": 5.26, "rms_fermi_velocity_1e5_m_per_s": 6.57, "resistivity_times_mean_free_path_1e-16_ohm_m2": 12.1, "lowest_plasma_frequency_eV": 5.09, "highest_plasma_frequency_eV": 5.34, "resistivity_times_mean_free_path_along_best_axis_1e-16_ohm_m2": 11.4, "resistivity_times_mean_free_path_along_worst_axis_1e-16_ohm_m2": 13.5}, "ground_state": {"method": "r²SCAN", "program": "dft", "energy_above_hull_meV_per_atom": 52, "magnetic_order": "none"}, "notes_on_the_results": {"notes": ["The plasma frequency is 5.34 eV in the ab plane and 5.09 along c, with a root mean square of 5.26. On their own k-mesh, these sums have 0.38 states per eV and atom at the Fermi level.", "The resistivity times λ is 11.4 × 10⁻¹⁶ Ω m² in the ab plane and 13.5 along c, with a harmonic mean of 12.1."]}, "run_times": {"this_property": ["r²SCAN single point with band energies (10 atoms, 288 k-points, bands at 63 k-points): 11 s on 4 vCPUs (AMD EPYC).", "r²SCAN single point with band energies, 4 runs (10 atoms, 288 k-points): from 7 s (bands at 144 k-points) to 17 s (bands at 320 k-points) on 16 vCPUs (AMD EPYC), summing to 45 s.", "BoltzTraP2, band interpolation and Boltzmann transport, 3 runs (10 atoms): from 8 s (11 bands, 63 irreducible k-points) to 12 s (12 bands, 330 irreducible k-points) on 4 vCPUs (AMD EPYC), summing to 29 s.", "Together these used 15 vCPU-minutes."]}}